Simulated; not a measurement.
{"formula": "K2Cu2PaTe4", "space_group": "C2/m", "property": "relaxed structure and formation energy", "method": {"name": "r²SCAN+rVV10", "program": "dft", "known_error": "On compounds of Pa to Cm in our tests, with or without rVV10, it missed over 50 measured formation enthalpies by 0.07 to 0.08 eV per atom and 147 volumes by 2.2% on average. Its competing phases and elements may have used any of our builds. Put on one zero, their energies agreed within 0.13 meV per atom in nine of ten, but about one magnetic run in fifty ended in another state."}, "notes": ["A learned potential took the relaxation's first steps, and DFT finished it. No distortion of lower symmetry was looked for, except any that an order of spins or orbitals brings, so the crystal may be unstable against one.", "The values with spin–orbit coupling rest on a further run, with no atom moved and the spins started along c. All the others leave it out. With Pa to Cm we haven't tested the coupling's effect on the formation energy against measurement, and it can differ much between functionals and between programs.", "The hull is built from a list of measured and predicted phases of these elements, in the same method. Most of those were relaxed by a learned potential and then loosely by DFT, which in a few left the potential's cell as it was.", "In our tests the cohesive energies of 22 transition metals missed by 0.4 eV per atom on average, and a compound carries its elements' errors in proportion.", "In our tests the cohesive energies of Th to Cm missed by up to 1 eV per atom.", "A label such as Te1 counts that element's sites, in the structure's order.", "The formation energy is relative to bcc K, fcc Cu, tetragonal Pa and trigonal Te.", "Our list of phases has no other structure of this formula, so none was compared.", "Few compounds of Pa have been made, so a missing competing phase is likelier than usual.", "A partly filled 5f shell has several states in r²SCAN, and a calculation can end in one that is up to 0.1 eV per atom above the lowest, with another gap and another ranking of the magnetic orders.", "The moments on protactinium are the spins alone, without the orbital moment, which opposes the spin and is usually as large or larger. The real moments on protactinium, and their order, may be quite different, or they may vanish.", "Protactinium has no stable isotope, so this crystal is radioactive.", "Its gap is called direct or indirect in the zone of the magnetic cell, which is twice as large as the crystal's primitive cell and folds its bands.", "With moments on an open 5f shell, the gap in r²SCAN+rVV10 was typically one to two thirds of HSE06's in our tests, both without spin–orbit coupling, which may narrow them.", "With spin–orbit coupling a gap in r²SCAN+rVV10 is usually too narrow, so it needn't be nearer the real one than the gap without.", "r²SCAN+rVV10 can choose the wrong magnetic order, or give one to a crystal that really has none."], "caution": "Some of these results are doubtful; see the notes after them.", "structure": {"cell": {"a": 15.817, "b": 4.349, "c": 8.34, "beta": 109.79}, "sites": [["K", "4i", 0.1363, 0, 0.5616], ["Cu", "4i", 0.318, 0, 0.0071], ["Pa", "2a", 0, 0, 0], ["Te", "4i", 0.204, 0, 0.1845], ["Te", "4i", 0.4779, 0, 0.2455]], "relaxed_in": "r²SCAN+rVV10", "before_relaxation": {"source": "a calculated one from the Alexandria database", "space_group": "C2/m", "cell": {"a": 15.882, "b": 4.334, "c": 8.517, "beta": 109.18}, "sites": [["K", "4i", 0.1351, 0, 0.5629], ["Cu", "4i", 0.323, 0, 0.0099], ["Pa", "2a", 0, 0, 0], ["Te", "4i", 0.2023, 0, 0.18], ["Te", "4i", 0.48, 0, 0.2441]]}}, "values": {"formation_energy_eV_per_atom": -0.884, "energy_above_hull_meV_per_atom": 3, "cohesive_energy_eV_per_atom": 3.88, "band_gap_eV": 0.53, "gap_is_direct": true, "least_direct_gap_eV": 0.53, "density_g_per_cm3": 5.82, "volume_Å3_per_atom": 29.99, "magnetic_order": "antiferromagnetic", "kind_of_order_is_decided_in_this_method": true, "net_moment_μB_per_formula_unit": 0.0, "formation_energy_with_spin_orbit_eV_per_atom": -0.877, "band_gap_with_spin_orbit_eV": 0.37, "dimensions_of_bonding": 3, "is_polar": false, "nearest_neighbours_Å": {"Cu–Te": 2.64, "Pa–Te": 3.07, "K–Te": 3.46}, "neighbours": {"K": "7 Te at 3.46 to 3.67 Å", "Cu": "4 Te (1 at 2.64, 2 at 2.65 and 1 at 2.69 Å) and 2 Cu at 3.03 Å [CuTe₄ tetrahedron, angles 104 to 111°]", "Pa": "6 Te (2 at 3.07 and 4 at 3.09 Å) [PaTe₆ octahedron]", "Te1": "3 Cu (2 at 2.65 and 1 at 2.69 Å), 1 Pa at 3.07 Å and 3 K (2 at 3.46 and 1 at 3.65 Å)", "Te2": "1 Cu at 2.64 Å, 2 Pa at 3.09 Å and 4 K (2 at 3.54 and 2 at 3.67 Å)"}, "shortest_distances_of_other_pairs_Å": {"Cu–Pa": 3.62, "K–Cu": 3.85}, "lowest_mixture_of_other_formulas": [{"formula": "KCuPaTe3", "space_group": "Cmcm", "share_of_atoms": 0.444, "formation_energy_eV_per_atom": -0.968, "structure_is_from": "OQMD"}, {"formula": "K3PaTe4", "space_group": "P2/c", "share_of_atoms": 0.296, "formation_energy_eV_per_atom": -1.236, "structure_is_by_analogy": true}, {"formula": "KCu2Te2", "space_group": "I4/mmm", "share_of_atoms": 0.185, "formation_energy_eV_per_atom": -0.491, "structure_is_by_analogy": true}, {"formula": "Cu", "share_of_atoms": 0.074}], "energy_above_that_mixture_meV_per_atom": 3}, "notes_on_the_results": {"notes": ["Through its 4 Te, Cu shares edges with 2 Cu and 2 Pa, and corners with 2 Cu (Cu–Te–Cu 110°) and 1 Pa. Through its 6 Te, Pa shares edges with 4 Cu and 2 Pa, and corners with 2 Cu. That count leaves out K.", "The relaxed crystal is itself among the listed phases, one from Alexandria.", "In its magnetic order, a distortion shifts atoms by up to 0.02 Å, which is averaged out in the structure that is given.", "Spin–orbit coupling changes the gap by at most a third, and on average narrows the direct gaps by under a third of the least one, so the bands are taken not to be inverted by it. Its band edges weren't searched for again with spin–orbit coupling, so its gap with that may be too wide."]}, "run_times": {"relaxation_and_ground_state": ["The learned potential PET-MAD, first guess at the structure, which DFT may not use (9 atoms): 15 s on 4 vCPUs (Intel Xeon).", "r²SCAN+rVV10 single point (9 atoms, 36 k-points, spin-polarised): 10 s on 4 vCPUs (AMD EPYC).", "r²SCAN+rVV10 single point, 20 runs: from 12 s (9 atoms, 200 k-points, light settings) to 4.2 min (36 atoms, 60 k-points, spin-polarised, light settings) on 16 vCPUs, summing to 22 min.", "r²SCAN+rVV10 relaxation, 2 runs (spin-polarised): 33 s (9 atoms, 144 k-points, 5 steps) and 81 s (18 atoms, 36 k-points, 6 steps) on 16 vCPUs (Intel Xeon).", "r²SCAN+rVV10 single point with band energies, 3 runs (18 atoms, spin-polarised): from 40 s (3×3×3 k-mesh, bands at 14 k-points) to 3.9 min (240 k-points, bands at 143 k-points) on 16 vCPUs (Intel Xeon), summing to 6.7 min.", "r²SCAN+rVV10+SOC single point with band energies (18 atoms, 3×3×3 k-mesh, bands at 14 k-points): 3.0 min on 16 vCPUs (Intel Xeon).", "Together these used 9.0 vCPU-hours."]}}